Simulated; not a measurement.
{"material": "amorphous SiO₂/largely crystalline HfO₂ with an oxide layer of 50% Ga and 50% Lu", "family": "dipole layers between amorphous silica and largely crystalline hafnia", "design": {"dopant": "Ga", "codopant": "Lu", "share": 50}, "added_cations_1e14_per_cm2": {"Ga": 3.63, "Lu": 3.63}, "method": "Learned potentials made this structure. NEP89 quenched the two films, and PET-MAD relaxed them, and then, with every mass set to 25 u, melted the middle of the stack at 5000 K, held it at 3200 K for 4.5 ps, cooled it to 1400 K in 9 ps and then to 100 K, and relaxed it. r²SCAN at 500 eV (PAW, Γ point, dipole correction) then relaxed it for up to 12 steps, towards 0.12 eV/Å. Atoms tagged 0 stayed where the potentials put them, and those tagged 2 moved as one body. The undoped stacks' and crystalline oxides' values were calculated beforehand in the DFT code, with the same PAW files. A threshold shift is the vacuum step of a blank, which is the same stack with a layer of HfO₂, less this stack's.", "check_against_measurements": "This method missed its check: for six elements, differences between mean shifts were 0.32 V off, where 0.25 was allowed and predicting no change gives 0.44. That supports a large change's direction, and not its size. The other quantities are unchecked. No measured shift was compared for Ga. No measured shift was compared for Lu.", "limits": "There is no silicon channel, gate metal or fixed charge, and the layer was put at the interface by hand. The potentials have no explicit long-range electrostatics. PET-MAD's energies favour large dipoles more than r²SCAN's do, so it probably exaggerates differences between layers. The slab's free faces can set its gap. The melt's height is fixed by an assumed volume for each oxide, which the added thickness mostly repeats.", "note": "This is one small glass. Its step scatters from glass to glass by 0.6 to 1.2 V, depending on the layer, so only the mean of many is a prediction. A state's shares are as the DFT code divides it among the atoms, and another division would give other shares.", "zero_of_the_shifts": "The blank only adds HfO₂ to HfO₂, which should shift nothing, yet its vacuum step lies 0.26 ± 0.05 V from that of the stack with no layer, for an unknown cause. So the zero of these shifts is unsure by about that much, and those from the blank were mostly more negative than the measured ones.", "threshold_shift_of_all_cells_V": {"mean": 0.022, "standard_error": 0.071, "cells": 127, "mean_from_the_stack_with_no_layer": 0.288}, "r2SCAN": {"vacuum_step_hafnia_less_silica_eV": -1.07, "slab_gap_eV": 3.904, "highest_filled_state_shares": {"Si": 0.01, "O": 0.89, "Hf": 0.01, "Lu": 0.07, "Ga": 0.02}, "lowest_empty_state_shares": {"Si": 0.01, "O": 0.51, "Hf": 0.41, "Lu": 0.02, "Ga": 0.05}, "threshold_shift_V": -0.847, "largest_force_left_eV_per_angstrom": 0.081, "dopants": {"Ga": {"effective_coordination_number": 4.05, "oxygen_bond_angstrom": 1.854, "share_of_its_oxygens_on_Si": 0.29, "share_of_its_oxygens_on_Hf": 0.76}, "Lu": {"effective_coordination_number": 5.32, "oxygen_bond_angstrom": 2.21, "share_of_its_oxygens_on_Si": 0.24, "share_of_its_oxygens_on_Hf": 0.81}}, "Si_O_Si_bridges": 43, "oxygens_on_one_Si": 10, "O_O_bonds": 0}, "structure_from_the_learned_potentials": {"cell_angstrom": [10.5, 10.5, 29.0], "elements": "Si Si O O Si O Si O O O O O Si O O O Si O O O O Si O O Si O O O O O Si O O O O O O Si O O Si O O O Si O O O O O O Si O Si O O O Si O Si Si O Si Si Si Si Si O Si O Si O O O O Hf O Hf O O Hf O O Hf Hf Hf O Hf Hf O Hf O O O O O O O O Hf Hf O O O Hf Hf O Hf O O O O O Hf O O Hf Hf O O O Hf O O O O O Hf O O O Hf Hf O O O O Hf Hf Hf O O O O O O O Lu O Lu Lu Lu Ga O O O O Ga O O O O Ga Ga", "tags": "11101100101010010100111100111001100011101110011100100000011110100000011022212222111112112111122221212221221222112112221111211121112221221121212111111111111111111111", "positions_angstrom": [[9.368, 7.064, 11.571], [0.598, 4.721, 11.538], [9.297, 7.751, 10.117], [8.092, 8.083, 7.862], [0.226, 2.915, 9.148], [9.198, 7.885, 12.951], [3.524, 4.917, 7.888], [3.116, 3.634, 6.944], [4.299, 0.324, 10.961], [4.098, 6.416, 5.396], [3.927, 3.042, 11.396], [0.769, 2.7, 5.967], [0.945, 10.066, 11.727], [2.774, 8.664, 6.366], [2.64, 6.227, 7.529], [6.612, 4.205, 10.916], [5.498, 5.743, 6.028], [0.371, 4.292, 9.983], [1.29, 6.825, 5.44], [4.812, 10.078, 5.96], [4.107, 8.301, 10.279], [3.455, 4.547, 11.033], [0.265, 6.281, 11.616], [9.952, 10.038, 10.943], [6.309, 0.128, 6.154], [5.06, 5.32, 7.535], [3.79, 0.542, 19.453], [2.122, 4.568, 11.902], [3.307, 4.578, 9.429], [6.863, 2.955, 7.598], [2.055, 2.389, 6.923], [5.308, 2.126, 9.471], [4.198, 5.892, 11.478], [10.346, 6.828, 7.781], [1.585, 2.335, 8.481], [8.13, 5.674, 8.875], [1.958, 9.817, 10.47], [6.475, 3.646, 12.474], [6.053, 2.01, 12.147], [6.619, 6.899, 5.972], [9.036, 0.861, 10.673], [10.161, 1.915, 10.231], [6.126, 6.688, 9.999], [3.594, 10.123, 8.395], [2.75, 7.057, 6.135], [8.403, 6.185, 14.775], [5.348, 4.27, 13.43], [5.809, 7.796, 12.325], [6.418, 1.572, 5.395], [9.166, 7.465, 5.54], [7.752, 1.191, 9.725], [3.431, 10.082, 6.789], [10.021, 4.987, 6.03], [7.791, 7.989, 6.255], [2.642, 0.963, 6.425], [6.151, 4.342, 5.421], [6.517, 0.387, 7.739], [5.021, 7.222, 11.065], [1.145, 9.064, 12.955], [3.485, 9.762, 9.992], [4.867, 1.821, 10.992], [9.66, 3.036, 7.95], [7.25, 5.577, 10.277], [9.029, 7.041, 8.702], [10.364, 6.546, 6.17], [6.956, 3.012, 5.964], [6.589, 1.735, 8.625], [8.534, 3.008, 5.568], [9.867, 3.431, 6.375], [8.707, 1.237, 12.229], [9.619, 7.236, 14.387], [7.341, 9.453, 5.702], [5.83, 7.567, 23.599], [8.222, 9.316, 21.592], [3.022, 0.566, 23.546], [7.186, 6.02, 16.46], [5.501, 2.317, 21.788], [9.639, 0.563, 22.077], [5.829, 0.567, 23.599], [2.973, 9.318, 21.589], [2.798, 6.134, 19.595], [0.238, 6.006, 14.286], [6.217, 9.868, 14.292], [9.329, 4.249, 14.592], [0.091, 7.552, 17.77], [6.974, 9.316, 23.176], [9.685, 2.065, 14.724], [0.31, 3.594, 18.122], [4.388, 7.567, 22.072], [9.056, 6.17, 17.638], [8.453, 9.442, 19.466], [6.424, 2.284, 18.054], [7.954, 0.483, 16.077], [5.501, 5.816, 21.787], [2.972, 2.318, 21.59], [0.58, 0.563, 23.602], [2.972, 5.82, 21.59], [7.037, 8.793, 18.12], [8.27, 4.068, 23.551], [8.217, 5.634, 19.521], [1.725, 5.814, 23.177], [5.829, 4.068, 23.601], [0.25, 9.315, 21.789], [2.831, 4.451, 14.976], [6.975, 5.816, 23.177], [1.725, 2.314, 23.177], [1.197, 1.064, 12.366], [6.974, 2.316, 23.177], [0.58, 4.065, 23.605], [3.02, 4.066, 23.545], [4.267, 7.512, 19.85], [7.81, 3.507, 13.352], [8.222, 2.318, 21.593], [5.442, 4.027, 18.424], [4.744, 10.115, 17.168], [3.022, 7.567, 23.548], [9.638, 7.564, 22.077], [4.389, 4.068, 22.073], [9.405, 0.659, 19.981], [9.12, 7.52, 19.894], [6.56, 5.894, 18.403], [6.444, 9.597, 16.33], [0.25, 5.815, 21.79], [1.86, 10.453, 16.312], [9.606, 4.115, 19.773], [9.06, 2.239, 17.771], [0.249, 2.315, 21.792], [3.155, 1.03, 17.65], [0.198, 4.223, 16.193], [1.241, 1.874, 17.937], [0.582, 7.564, 23.602], [1.726, 9.313, 23.176], [9.638, 4.064, 22.078], [4.004, 2.747, 17.106], [8.271, 7.567, 23.552], [8.271, 0.565, 23.55], [6.87, 0.291, 19.722], [7.879, 2.053, 19.545], [4.389, 0.568, 22.074], [4.589, 3.678, 15.218], [5.5, 9.317, 21.786], [5.414, 4.935, 16.48], [8.222, 5.819, 21.592], [10.021, 8.32, 15.497], [3.707, 8.129, 14.56], [7.925, 4.079, 16.087], [6.336, 7.658, 15.647], [7.324, 1.097, 13.874], [10.318, 3.816, 12.669], [1.873, 8.79, 14.924], [10.289, 0.65, 16.696], [5.126, 9.446, 19.252], [5.351, 8.234, 13.987], [7.003, 3.933, 19.816], [1.759, 4.845, 18.433], [1.6, 7.065, 16.481], [4.146, 4.424, 19.803], [10.303, 1.96, 12.974], [1.335, 7.407, 19.263], [9.893, 9.421, 17.964], [8.201, 5.942, 11.547], [6.066, 2.182, 15.211], [1.538, 5.46, 15.609], [7.462, 2.307, 16.537]]}, "structure_after_r2SCAN": {"cell_angstrom": [10.5, 10.5, 29.0], "elements": "Si Si O O Si O Si O O O O O Si O O O Si O O O O Si O O Si O O O O O Si O O O O O O Si O O Si O O O Si O O O O O O Si O Si O O O Si O Si Si O Si Si Si Si Si O Si O Si O O O O Hf O Hf O O Hf O O Hf Hf Hf O Hf Hf O Hf O O O O O O O O Hf Hf O O O Hf Hf O Hf O O O O O Hf O O Hf Hf O O O Hf O O O O O Hf O O O Hf Hf O O O O Hf Hf Hf O O O O O O O Lu O Lu Lu Lu Ga O O O O Ga O O O O Ga Ga", "tags": "11101100101010010100111100111001100011101110011100100000011110100000011022212222111112112111122221212221221222112112221111211121112221221121212111111111111111111111", "positions_angstrom": [[9.324, 7.145, 11.532], [0.54, 4.802, 11.522], [9.295, 7.809, 10.075], [8.092, 8.083, 7.862], [0.232, 2.95, 9.149], [9.067, 8.065, 12.825], [3.524, 4.917, 7.888], [3.116, 3.634, 6.944], [4.275, 0.334, 10.949], [4.098, 6.416, 5.396], [3.784, 3.025, 11.317], [0.769, 2.7, 5.967], [0.871, 10.158, 11.739], [2.774, 8.664, 6.366], [2.64, 6.227, 7.529], [6.496, 4.313, 10.851], [5.498, 5.743, 6.028], [0.353, 4.346, 9.964], [1.29, 6.825, 5.44], [4.812, 10.078, 5.96], [3.983, 8.319, 10.261], [3.377, 4.566, 11.006], [0.222, 6.366, 11.603], [9.891, 10.115, 10.947], [6.309, 0.128, 6.154], [5.06, 5.32, 7.535], [3.407, 1.038, 19.414], [2.061, 4.619, 11.902], [3.243, 4.571, 9.405], [6.863, 2.955, 7.598], [2.055, 2.389, 6.923], [5.278, 2.13, 9.432], [4.136, 5.922, 11.38], [10.346, 6.828, 7.781], [1.585, 2.335, 8.481], [8.13, 5.674, 8.875], [1.901, 9.947, 10.482], [6.292, 3.776, 12.401], [5.953, 2.127, 12.087], [6.619, 6.899, 5.972], [9.002, 0.948, 10.695], [10.149, 1.985, 10.259], [6.111, 6.81, 9.988], [3.594, 10.123, 8.395], [2.75, 7.057, 6.135], [8.125, 6.446, 14.628], [5.117, 4.396, 13.296], [5.656, 7.852, 12.322], [6.418, 1.572, 5.395], [9.166, 7.465, 5.54], [7.734, 1.241, 9.73], [3.431, 10.082, 6.789], [10.021, 4.987, 6.03], [7.791, 7.989, 6.255], [2.642, 0.963, 6.425], [6.151, 4.342, 5.421], [6.517, 0.387, 7.739], [4.94, 7.269, 11.023], [1.046, 9.11, 12.926], [3.42, 9.801, 9.988], [4.79, 1.849, 10.942], [9.66, 3.036, 7.95], [7.201, 5.658, 10.249], [9.029, 7.041, 8.702], [10.364, 6.546, 6.17], [6.956, 3.012, 5.964], [6.589, 1.735, 8.625], [8.534, 3.008, 5.568], [9.867, 3.431, 6.375], [8.637, 1.348, 12.232], [9.383, 7.461, 14.3], [7.341, 9.453, 5.702], [5.302, 8.081, 23.471], [7.694, 9.83, 21.464], [2.494, 1.08, 23.418], [6.865, 6.319, 16.286], [4.973, 2.83, 21.66], [9.111, 1.076, 21.949], [5.301, 1.081, 23.471], [2.445, 9.831, 21.462], [2.346, 6.626, 19.463], [-0.023, 6.22, 14.25], [6.02, 10.169, 14.15], [9.089, 4.5, 14.514], [-0.33, 7.949, 17.609], [6.446, 9.83, 23.048], [9.473, 2.275, 14.7], [-0.107, 3.973, 18.116], [3.86, 8.08, 21.944], [8.651, 6.558, 17.521], [8.03, 9.919, 19.331], [6.007, 2.764, 17.94], [7.59, 0.807, 16.083], [4.973, 6.33, 21.659], [2.444, 2.831, 21.462], [0.052, 1.077, 23.474], [2.444, 6.333, 21.462], [6.582, 9.256, 18.039], [7.742, 4.581, 23.423], [7.737, 6.113, 19.398], [1.197, 6.327, 23.049], [5.301, 4.581, 23.473], [-0.278, 9.829, 21.661], [2.518, 4.753, 14.894], [6.447, 6.329, 23.049], [1.197, 2.828, 23.049], [1.089, 1.132, 12.453], [6.446, 2.829, 23.05], [0.052, 4.578, 23.477], [2.492, 4.58, 23.417], [3.794, 8.013, 19.738], [7.622, 3.661, 13.284], [7.694, 2.831, 21.465], [5.005, 4.495, 18.297], [4.315, 10.553, 17.089], [2.494, 8.081, 23.42], [9.11, 8.078, 21.949], [3.861, 4.581, 21.945], [8.959, 1.148, 19.851], [8.627, 7.995, 19.776], [6.129, 6.324, 18.204], [6.005, 9.984, 16.23], [-0.278, 6.328, 21.662], [1.483, 10.828, 16.271], [9.113, 4.586, 19.678], [8.66, 2.676, 17.689], [-0.279, 2.828, 21.664], [2.757, 1.445, 17.597], [-0.126, 4.502, 16.161], [0.855, 2.268, 17.928], [0.054, 8.078, 23.474], [1.198, 9.827, 23.048], [9.11, 4.578, 21.95], [3.61, 3.131, 16.992], [7.743, 8.08, 23.424], [7.743, 1.079, 23.422], [6.445, 0.784, 19.6], [7.428, 2.541, 19.434], [3.861, 1.082, 21.946], [4.261, 3.92, 15.093], [4.972, 9.831, 21.658], [5.104, 5.237, 16.266], [7.694, 6.332, 21.464], [9.739, 8.564, 15.406], [3.574, 8.62, 14.604], [7.617, 4.375, 15.921], [6.112, 8.02, 15.565], [7.197, 1.362, 13.86], [10.203, 3.944, 12.647], [1.669, 9.096, 14.949], [9.94, 1.074, 16.66], [4.729, 9.924, 19.184], [5.173, 8.533, 13.882], [6.517, 4.424, 19.703], [1.3, 5.284, 18.342], [1.314, 7.383, 16.435], [3.688, 4.935, 19.656], [10.204, 2.103, 12.995], [0.858, 7.865, 19.142], [9.464, 9.808, 17.832], [8.161, 6.011, 11.518], [5.727, 2.408, 15.12], [1.245, 5.729, 15.632], [7.066, 2.662, 16.456]]}, "run_times": ["melt and quench of 2 cells with the learned potential PET-MAD, 64 runs (164 atoms): 2,019 to 6,539 s each on 4 vCPUs (AMD EPYC, Intel Xeon).", "r²SCAN relaxation, 128 runs (164 atoms): 152 to 1,283 s each on 16 vCPUs (AMD EPYC, Intel Xeon).", "HSE06 single point, 3 runs (164 atoms): 629 to 732 s each on 16 vCPUs (AMD EPYC)."]}